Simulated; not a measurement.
{"formula": "Zn2GeSiN4", "space_group": "I-4", "property": "point defect", "of": {"defect": "Ni on Zn's site", "site": ["Zn", "2c", 0, 0.5, 0.25]}, "method": {"name": "HSE06 supercell at one k-point, with the atoms held where r²SCAN left them after a search in PBEsol, and corrected for its size", "program": "VASP 6.6.1, with our DFT code for the band gap and the permittivities, and pydefect 0.10.1 for the correction", "known_error": "Twelve levels of V to Ni in five semiconductors, none an oxide or halide, lay 0.2 eV too near the valence band on average and up to 0.75."}, "notes": ["Where Ni has a partly filled d or f shell, its levels are less sure, since its structures and spins come from semilocal functionals, and a hybrid too can misplace such a shell.", "An electron that might trap itself beside it wasn't sought. Only the nearest neighbours are listed, so longer bonds may be left out.", "The remaining notes are on the crystal's structure and ground state.", "The gap in r²SCAN is typically 20 to 30% too narrow, by our tests."], "caution": "Some of these results are doubtful; see the notes after them.", "values": {"host_band_gap_eV": 4.0, "stable_charges": [1, 0, -1], "transition_levels": [{"charges": "+1/0", "above_valence_band_eV": 0.55, "below_conduction_band_eV": 3.46}, {"charges": "0/-1", "above_valence_band_eV": 3.31, "below_conduction_band_eV": 0.7}]}, "structure": {"cell": {"a": 4.496, "c": 8.515}, "sites": [["Zn", "2a", 0, 0, 0], ["Zn", "2c", 0, 0.5, 0.25], ["Ge", "2b", 0, 0, 0.5], ["Si", "2d", 0, 0.5, 0.75], ["N", "8g", 0.2059, 0.2607, 0.6299]], "relaxed_in": "r²SCAN", "starting_structure": "a calculated one from the Open Quantum Materials Database"}, "ground_state": {"method": "r²SCAN", "program": "our DFT code", "energy_above_hull_meV_per_atom": 9, "magnetic_order": "none"}, "notes_on_the_results": {"notes": ["Charges from +2 to −2 were calculated, in a supercell of 80 atoms whose images lie 9.6 Å apart. There, at one mean-value k-point, away from Γ, VASP relaxed 23 defect structures with PBEsol, and then, with r²SCAN, the best at each charge that the defect held. A relaxation stops, often at its first step in the second functional, once it is predicted to gain under 4 meV more in the first or 8 meV in the second, and that gain is counted. One that runs out of steps may have up to 50 meV left. The size correction (after Kumagai and Oba) uses a static permittivity of 9.5 to 9.8 by axis. Of two sites it is on the one that is lowest at a charge of 0, by 0.36 eV in PBEsol. Its other charges were started only there, and on another site its levels may differ.", "VASP then ran HSE06 on three of the defect's structures and on the perfect cell, with the atoms held. Those are the states that were stable in r²SCAN or might become so, with any other spin that lay lowest in PBEsol but that neither of the two could hold, and the hybrid hasn't tested any other charge. The valence-band top is the perfect cell's highest level, moved by r²SCAN's step from its k-point to the true top, and the gap of 4.0 eV is HSE06's by our DFT code.", "As the Fermi level rises through the gap, the defect's charge goes from +1 to 0, then −1. (+1/0) lies 0.55 eV above the valence-band top and 3.46 eV below the conduction-band bottom. (0/−1) lies 3.31 eV above the valence-band top and 0.70 eV below the conduction-band bottom.", "Counting from the valence-band top, the study from r²SCAN's energies, in the same gap, has (+1/0) at 1.14 eV; (0/−1) at 3.31 eV.", "At a charge of 0, with two unpaired electrons and 89% of the atoms' spin on one Ni, it has 4 N at 2.01 to 2.04 Å, where Zn had 4 N at 2.04 Å. At a charge of −1, with one unpaired electron and 94% of the atoms' spin on one Ni, it has 4 N at 2.06 Å, where Zn had 4 N at 2.04 Å. At a charge of +1, with three unpaired electrons and 70% of the atoms' spin on one Ni, it has 4 N at 1.97 Å, where Zn had 4 N at 2.04 Å.", "HSE06 often makes so wide a gap too narrow, by a few tenths of an eV or, in the widest, by over 2 eV, so levels may lie further from one edge or both than is given, and one just inside the true gap may be missed.", "Another form of this crystal is 4 meV per atom lower, so this one may be unstable to a distortion that this supercell can't hold."]}, "run_times": {"this_property": ["Our DFT code, r²SCAN single point (8 atoms, 5×5×5 k-mesh): 5 s on 4 vCPUs (AMD EPYC).", "Our DFT code, HSE06 single point with band energies (8 atoms, 75 k-points, bands at 3 k-points): 25 s on 16 vCPUs (AMD EPYC).", "Our DFT code, r²SCAN single point with band energies (8 atoms, 245 k-points, bands at 4 k-points): 7 s on 4 vCPUs (AMD EPYC).", "Our DFT code, r²SCAN DFPT Γ-point phonons, permittivity and Born charges with their ground state (8 atoms, 5×5×5 k-mesh, further k-points of its own for the field's response): 21 s on 16 vCPUs (Intel Xeon).", "pydefect, finite-size charge corrections, 24 runs: 2 to 3 s each on 4 vCPUs, summing to 61 s.", "Its runs, timed or not, include those on the perfect crystal, and the semilocal search for the defect's structures."]}}